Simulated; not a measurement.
{"material": "amorphous SiO₂/largely crystalline HfO₂ with an oxide layer of Pm", "family": "dipole layers between amorphous silica and largely crystalline hafnia", "design": {"dopant": "Pm", "codopant": null, "share": 50}, "added_cations_1e14_per_cm2": {"Pm": 7.26}, "method": "Learned potentials made this structure. NEP89 quenched the two films, and PET-MAD relaxed them, and then, with every mass set to 25 u, melted the middle of the stack at 5000 K, held it at 3200 K for 4.5 ps, cooled it to 1400 K in 9 ps and then to 100 K, and relaxed it. r²SCAN in our DFT code at 500 eV (PAW, Γ point, dipole correction) then relaxed it for up to 12 steps, towards 0.12 eV/Å. Atoms tagged 0 stayed where the potentials put them, and those tagged 2 moved as one body. The undoped stacks' and crystalline oxides' values were calculated beforehand in our DFT code, with the same PAW files. A threshold shift is the vacuum step of a blank, which is the same stack with a layer of HfO₂, less this stack's. The learned potential is poor for open 4f shells, so it melted La in place of Pm, and only the DFT relaxation tells the two apart. There Pm is trivalent, with its 4f electrons held in the core, so their levels are left out of the gap.", "check_against_measurements": "This method missed its check: for six elements, differences between mean shifts were 0.32 V off, where 0.25 was allowed and predicting no change gives 0.44. That supports a large change's direction, and not its size. The other quantities are unchecked. No measured shift was compared for Pm.", "limits": "There is no silicon channel, gate metal or fixed charge, and the layer was put at the interface by hand. The potentials have no explicit long-range electrostatics. PET-MAD's energies favour large dipoles more than r²SCAN's do, so it probably exaggerates differences between layers. The slab's free faces can set its gap. The melt's height is fixed by an assumed volume for each oxide, which the added thickness mostly repeats.", "note": "This is one small glass. Its step scatters from glass to glass by 0.6 to 1.2 V, depending on the layer, so only the mean of many is a prediction. A state's shares are as our DFT code divides it among the atoms, and another division would give other shares.", "caution": "Some of these results are doubtful; see the notes after them.", "zero_of_the_shifts": "The blank only adds HfO₂ to HfO₂, which should shift nothing, yet its vacuum step lies 0.26 ± 0.05 V from that of the stack with no layer, for an unknown cause. So the zero of these shifts is unsure by about that much, and those from the blank were mostly more negative than the measured ones.", "threshold_shift_of_all_cells_V": {"mean": -0.532, "standard_error": 0.08, "cells": 127, "mean_from_the_stack_with_no_layer": -0.267}, "r2SCAN": {"vacuum_step_hafnia_less_silica_eV": -2.281, "slab_gap_eV": 3.334, "highest_filled_state_shares": {"Si": 0.03, "O": 0.95, "Hf": 0.0, "Pm": 0.02}, "lowest_empty_state_shares": {"Si": 0.0, "O": 0.39, "Hf": 0.61, "Pm": 0.0}, "threshold_shift_V": 0.908, "largest_force_left_eV_per_angstrom": 0.82, "dopants": {"Pm": {"effective_coordination_number": 5.26, "oxygen_bond_angstrom": 2.366, "share_of_its_oxygens_on_Si": 0.54, "share_of_its_oxygens_on_Hf": 0.6}}, "Si_O_Si_bridges": 40, "oxygens_on_one_Si": 16, "O_O_bonds": 0}, "structure_from_the_learned_potentials": {"cell_angstrom": [10.5, 10.5, 29.0], "elements": "Si Si Si O Si O Si O O O O Si Si Si Si O O Si O Si Si O O Si O Si O O Si O O Si O Si O Si Si O Si Si Si O O O O O O O O Si O O O O Si O O O O O O O O O O O O O O O O O O Hf Hf O O O O O O O O O Hf O O O O O O O O Hf O O O Hf O Hf O O Hf O Hf Hf Hf O O O Hf O O Hf Hf O O Hf O O Hf Hf O O O Hf Hf O O Hf Hf O Hf O O O O Hf Hf O O Hf O O O Pm Pm O O O O Pm O O O O O Pm Pm O O Pm Pm Pm", "tags": "10111100011101110101110110100110100001000111000001010100100100000101011121111211211122212221211122121122112222222211222211212111121121211212122111111111111111111111", "positions_angstrom": [[2.956, 8.741, 13.118], [4.583, 10.281, 5.963], [6.248, 8.335, 10.535], [1.491, 9.326, 13.451], [9.112, 9.929, 10.599], [8.354, 3.887, 9.923], [7.96, 3.932, 8.349], [3.571, 0.845, 5.205], [2.392, 4.998, 7.467], [3.482, 3.535, 10.848], [6.051, 6.991, 9.512], [8.28, 6.93, 16.887], [2.43, 1.911, 5.722], [4.25, 10.44, 10.718], [4.756, 2.738, 10.416], [3.096, 0.61, 9.732], [4.439, 0.126, 7.566], [8.851, 6.403, 11.884], [9.932, 1.533, 7.221], [7.586, 4.004, 11.336], [9.793, 3.845, 13.227], [2.975, 7.147, 12.895], [4.771, 2.489, 8.744], [5.363, 8.545, 14.928], [4.957, 1.307, 11.293], [3.667, 1.329, 8.368], [3.17, 6.427, 9.513], [2.744, 3.464, 5.294], [8.448, 7.494, 6.52], [7.701, 9.077, 10.56], [3.82, 9.012, 14.488], [3.612, 7.319, 6.25], [9.051, 6.65, 10.292], [7.721, 10.218, 5.782], [0.664, 5.128, 5.601], [2.115, 6.365, 8.299], [6.062, 6.389, 7.989], [7.827, 2.025, 15.304], [2.249, 4.91, 5.842], [8.604, 1.15, 8.075], [9.87, 1.815, 5.618], [8.999, 7.673, 12.802], [3.408, 9.722, 11.887], [10.262, 8.928, 9.95], [9.361, 3.34, 5.28], [0.924, 1.578, 5.153], [7.606, 2.42, 7.89], [9.434, 7.773, 7.798], [8.337, 8.736, 5.479], [9.987, 7.477, 9.27], [4.711, 6.505, 7.128], [5.253, 9.505, 9.931], [7.852, 10.403, 7.394], [9.727, 0.043, 11.938], [9.651, 4.77, 6.024], [9.295, 4.494, 7.596], [0.696, 6.472, 9.014], [6.132, 10.405, 5.436], [3.072, 6.178, 5.194], [6.377, 9.525, 14.174], [4.128, 8.732, 5.664], [7.008, 7.414, 7.214], [8.808, 6.131, 5.689], [6.715, 4.896, 7.978], [2.352, 7.602, 7.26], [7.862, 5.438, 16.387], [8.712, 0.802, 5.038], [5.315, 6.928, 14.913], [2.51, 1.845, 7.349], [8.936, 0.734, 9.588], [5.605, 7.768, 11.861], [7.437, 5.543, 11.848], [8.55, 1.694, 23.888], [3.156, 6.769, 19.796], [8.206, 10.42, 19.814], [3.027, 1.344, 14.168], [9.681, 1.68, 20.269], [8.52, 3.444, 21.934], [2.202, 4.992, 19.019], [1.431, 2.067, 16.939], [0.865, 8.68, 23.962], [9.527, 6.914, 17.995], [7.191, 5.19, 19.586], [9.956, 5.328, 12.525], [4.674, 5.182, 22.418], [8.554, 8.686, 23.898], [8.517, 10.433, 21.942], [7.082, 7.311, 17.934], [5.794, 3.435, 22.122], [3.304, 1.686, 23.9], [8.523, 6.944, 21.933], [4.461, 1.625, 20.28], [0.55, 6.938, 22.133], [3.253, 3.496, 19.864], [4.42, 5.15, 20.338], [9.586, 5.196, 20.328], [3.306, 8.677, 23.888], [7.264, 6.935, 23.515], [4.334, 4.47, 13.426], [9.93, 5.19, 22.42], [6.062, 3.551, 11.004], [9.675, 3.233, 18.022], [7.258, 3.439, 23.514], [3.271, 6.915, 21.94], [8.36, 6.853, 19.849], [3.096, 0.107, 19.903], [9.93, 8.685, 22.431], [3.264, 10.439, 21.944], [3.265, 3.426, 21.935], [3.304, 5.173, 23.894], [9.931, 1.687, 22.427], [0.863, 1.688, 23.957], [0.861, 5.188, 23.952], [7.262, 10.437, 23.522], [5.582, 8.759, 18.552], [4.378, 7.106, 18.27], [0.542, 3.437, 22.136], [2.015, 10.433, 23.532], [6.115, 8.683, 23.946], [0.543, 10.435, 22.148], [8.514, 3.482, 16.337], [3.648, 5.86, 14.559], [6.109, 5.186, 23.944], [4.185, 8.745, 20.254], [8.551, 5.194, 23.885], [8.331, 3.505, 19.752], [5.666, 1.671, 18.304], [6.884, 10.416, 18.173], [7.166, 1.764, 19.883], [2.014, 6.929, 23.525], [0.278, 8.706, 18.194], [0.932, 8.905, 16.349], [4.673, 1.687, 22.424], [9.618, 8.701, 20.162], [6.111, 1.692, 23.947], [0.482, 2.861, 12.889], [7.039, 8.664, 20.04], [4.682, 8.681, 22.422], [0.387, 1.521, 18.577], [5.789, 10.436, 22.138], [5.202, 1.439, 16.267], [2.014, 3.433, 23.523], [5.796, 6.932, 22.124], [1.919, 1.93, 19.856], [7.048, 3.192, 17.787], [5.594, 5.189, 17.671], [2.809, 0.201, 16.164], [8.642, 8.027, 15.8], [4.27, 10.471, 18.303], [1.675, 5.986, 15.119], [4.363, 3.219, 18.277], [1.289, 0.967, 12.24], [8.36, 3.256, 12.555], [1.593, 7.72, 19.213], [9.513, 10.493, 18.15], [3.777, 4.709, 16.169], [9.768, 4.083, 14.858], [0.133, 7.619, 14.387], [4.966, 2.302, 14.116], [5.504, 8.982, 16.486], [1.568, 10.296, 18.608], [4.358, 5.825, 11.23], [1.557, 4.437, 16.779], [7.613, 10.324, 15.86]]}, "structure_after_r2SCAN": {"cell_angstrom": [10.5, 10.5, 29.0], "elements": "Si Si Si O Si O Si O O O O Si Si Si Si O O Si O Si Si O O Si O Si O O Si O O Si O Si O Si Si O Si Si Si O O O O O O O O Si O O O O Si O O O O O O O O O O O O O O O O O O Hf Hf O O O O O O O O O Hf O O O O O O O O Hf O O O Hf O Hf O O Hf O Hf Hf Hf O O O Hf O O Hf Hf O O Hf O O Hf Hf O O O Hf Hf O O Hf Hf O Hf O O O O Hf Hf O O Hf O O O Pm Pm O O O O Pm O O O O O Pm Pm O O Pm Pm Pm", "tags": "10111100011101110101110110100110100001000111000001010100100100000101011121111211211122212221211122121122112222222211222211212111121121211212122111111111111111111111", "positions_angstrom": [[2.495, 8.639, 12.8], [4.583, 10.281, 5.963], [6.131, 8.334, 10.545], [0.999, 9.152, 13.03], [8.975, 9.95, 10.614], [8.343, 3.872, 9.922], [7.96, 3.932, 8.349], [3.571, 0.845, 5.205], [2.392, 4.998, 7.467], [3.429, 3.494, 10.898], [6.02, 6.991, 9.511], [7.493, 7.243, 16.685], [2.43, 1.911, 5.722], [4.101, 10.445, 10.732], [4.691, 2.698, 10.426], [3.014, 0.639, 9.699], [4.439, 0.126, 7.566], [8.679, 6.401, 11.854], [9.932, 1.533, 7.221], [7.509, 3.962, 11.293], [9.621, 3.884, 13.24], [2.717, 7.08, 12.504], [4.771, 2.489, 8.744], [4.588, 8.561, 15.015], [4.859, 1.274, 11.307], [3.667, 1.329, 8.368], [3.189, 6.404, 9.481], [2.744, 3.464, 5.294], [8.448, 7.494, 6.52], [7.554, 9.131, 10.537], [3.098, 8.783, 14.332], [3.612, 7.319, 6.25], [8.997, 6.64, 10.285], [7.721, 10.218, 5.782], [0.664, 5.128, 5.601], [2.115, 6.365, 8.299], [6.062, 6.389, 7.989], [6.884, 2.363, 15.068], [2.249, 4.91, 5.842], [8.604, 1.15, 8.075], [9.87, 1.815, 5.618], [8.634, 7.678, 12.767], [3.128, 9.785, 11.839], [10.141, 8.936, 10.016], [9.361, 3.34, 5.28], [0.924, 1.578, 5.153], [7.606, 2.42, 7.89], [9.434, 7.773, 7.798], [8.337, 8.736, 5.479], [9.953, 7.488, 9.287], [4.711, 6.505, 7.128], [5.07, 9.456, 9.968], [7.852, 10.403, 7.394], [9.501, 0.126, 11.963], [9.651, 4.77, 6.024], [9.295, 4.494, 7.596], [0.705, 6.531, 9.049], [6.132, 10.405, 5.436], [3.072, 6.178, 5.194], [5.751, 9.372, 14.303], [4.128, 8.732, 5.664], [7.008, 7.414, 7.214], [8.808, 6.131, 5.689], [6.715, 4.896, 7.978], [2.352, 7.602, 7.26], [7.153, 5.743, 16.103], [8.712, 0.802, 5.038], [4.614, 6.944, 15.276], [2.51, 1.845, 7.349], [8.915, 0.749, 9.591], [5.507, 7.726, 11.858], [7.304, 5.496, 11.789], [7.554, 1.945, 23.686], [2.201, 6.974, 19.527], [7.358, 10.658, 19.596], [2.494, 1.297, 14.042], [8.77, 1.867, 20.028], [7.523, 3.695, 21.731], [1.383, 5.148, 18.56], [0.778, 2.05, 16.76], [-0.131, 8.931, 23.759], [8.613, 7.118, 17.903], [6.254, 5.469, 19.269], [9.779, 5.382, 12.584], [3.678, 5.433, 22.215], [7.557, 8.937, 23.695], [7.521, 10.684, 21.739], [6.175, 7.63, 17.582], [4.798, 3.686, 21.919], [2.308, 1.937, 23.697], [7.526, 7.195, 21.73], [3.532, 1.934, 20.098], [-0.447, 7.189, 21.93], [2.375, 3.752, 19.625], [3.414, 5.407, 20.181], [8.614, 5.418, 20.134], [2.309, 8.928, 23.686], [6.267, 7.186, 23.312], [4.074, 4.79, 13.198], [8.934, 5.441, 22.217], [6.0, 3.523, 10.956], [8.869, 3.426, 17.766], [6.262, 3.69, 23.312], [2.274, 7.166, 21.737], [7.407, 7.114, 19.641], [2.132, 0.4, 19.727], [8.934, 8.936, 22.228], [2.268, 10.69, 21.741], [2.269, 3.677, 21.732], [2.307, 5.424, 23.692], [8.934, 1.938, 22.224], [-0.133, 1.939, 23.754], [-0.136, 5.439, 23.749], [6.265, 10.688, 23.32], [4.626, 8.983, 18.443], [3.559, 7.238, 18.11], [-0.454, 3.688, 21.933], [1.018, 10.684, 23.329], [5.118, 8.934, 23.743], [-0.453, 10.686, 21.946], [7.732, 3.775, 16.097], [3.068, 6.014, 14.313], [5.113, 5.437, 23.741], [3.184, 8.966, 20.032], [7.554, 5.445, 23.682], [7.452, 3.771, 19.482], [4.8, 1.96, 18.197], [5.968, 10.618, 18.051], [6.276, 2.036, 19.683], [1.017, 7.18, 23.322], [-0.63, 8.918, 17.88], [0.369, 9.203, 16.181], [3.677, 1.938, 22.221], [8.68, 8.988, 19.94], [5.115, 1.943, 23.744], [0.398, 2.963, 13.051], [6.101, 8.842, 19.865], [3.685, 8.932, 22.219], [-0.477, 1.715, 18.304], [4.793, 10.687, 21.935], [4.514, 1.576, 16.192], [1.018, 3.684, 23.32], [4.799, 7.183, 21.921], [1.01, 2.212, 19.604], [6.264, 3.478, 17.569], [4.828, 5.469, 17.332], [2.281, 0.22, 15.99], [8.122, 8.422, 15.791], [3.365, 10.787, 18.196], [1.149, 6.172, 14.967], [3.605, 3.576, 18.094], [1.033, 1.015, 12.219], [8.291, 3.223, 12.503], [0.609, 7.811, 18.878], [8.58, 10.741, 17.821], [3.217, 4.385, 15.589], [9.349, 4.088, 14.877], [-0.359, 7.868, 14.354], [4.199, 2.75, 14.228], [4.282, 9.33, 16.42], [0.534, 10.425, 18.666], [4.395, 5.806, 11.142], [1.028, 4.324, 16.377], [6.64, 10.686, 15.834]]}, "notes_on_the_results": {"known_limit": "Where our DFT code holds a lanthanide's 4f shell in the core, it uses pslibrary's PAW files with an added f projector. That projector was set by agreement with VASP, so a repeat in VASP isn't wholly independent. "}, "run_times": ["melt and quench of 2 cells with the learned potential PET-MAD, 64 runs (164 atoms): 2,072 to 5,028 s each on 4 vCPUs (AMD EPYC, Intel Xeon).", "r²SCAN relaxation in our DFT code, 128 runs (164 atoms): 156 to 1,005 s each on 16 vCPUs (AMD EPYC, Intel Xeon).", "HSE06 single point in our DFT code, 4 runs (164 atoms): 430 to 716 s each on 16 vCPUs (AMD EPYC, Intel Xeon)."]}